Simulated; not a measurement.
{"material": "amorphous SiO₂/largely crystalline HfO₂ with an oxide layer of 75% Ra and 25% Ta", "family": "dipole layers between amorphous silica and largely crystalline hafnia", "design": {"dopant": "Ra", "codopant": "Ta", "share": 25}, "added_cations_1e14_per_cm2": {"Ra": 5.44, "Ta": 1.81}, "method": "Learned potentials made this structure. NEP89 quenched the two films, and PET-MAD relaxed them, and then, with every mass set to 25 u, melted the middle of the stack at 5000 K, held it at 3200 K for 4.5 ps, cooled it to 1400 K in 9 ps and then to 100 K, and relaxed it. r²SCAN at 500 eV (PAW, Γ point, dipole correction) then relaxed it for up to 12 steps, towards 0.12 eV/Å. Atoms tagged 0 stayed where the potentials put them, and those tagged 2 moved as one body. The undoped stacks' and crystalline oxides' values were calculated beforehand in the DFT code, with the same PAW files. A threshold shift is the vacuum step of a blank, which is the same stack with a layer of HfO₂, less this stack's.", "check_against_measurements": "This method missed its check: for six elements, differences between mean shifts were 0.32 V off, where 0.25 was allowed and predicting no change gives 0.44. That supports a large change's direction, and not its size. The other quantities are unchecked. No measured shift was compared for Ra.", "limits": "There is no silicon channel, gate metal or fixed charge, and the layer was put at the interface by hand. The potentials have no explicit long-range electrostatics. PET-MAD's energies favour large dipoles more than r²SCAN's do, so it probably exaggerates differences between layers. The slab's free faces can set its gap. The melt's height is fixed by an assumed volume for each oxide, which the added thickness mostly repeats.", "note": "This is one small glass. Its step scatters from glass to glass by 0.6 to 1.2 V, depending on the layer, so only the mean of many is a prediction. A state's shares are as the DFT code divides it among the atoms, and another division would give other shares.", "zero_of_the_shifts": "The blank only adds HfO₂ to HfO₂, which should shift nothing, yet its vacuum step lies 0.26 ± 0.05 V from that of the stack with no layer, for an unknown cause. So the zero of these shifts is unsure by about that much, and those from the blank were mostly more negative than the measured ones.", "threshold_shift_of_all_cells_V": {"mean": -0.951, "standard_error": 0.089, "cells": 128, "mean_from_the_stack_with_no_layer": -0.686}, "r2SCAN": {"vacuum_step_hafnia_less_silica_eV": -1.564, "slab_gap_eV": 3.623, "highest_filled_state_shares": {"O": 0.95, "Si": 0.04, "Hf": 0.0, "Ra": 0.01, "Ta": 0.0}, "lowest_empty_state_shares": {"O": 0.4, "Si": 0.0, "Hf": 0.58, "Ra": 0.01, "Ta": 0.0}, "threshold_shift_V": 0.83, "largest_force_left_eV_per_angstrom": 0.968, "dopants": {"Ra": {"effective_coordination_number": 5.76, "oxygen_bond_angstrom": 2.833, "share_of_its_oxygens_on_Si": 0.25, "share_of_its_oxygens_on_Hf": 0.75}, "Ta": {"effective_coordination_number": 4.69, "oxygen_bond_angstrom": 1.93, "share_of_its_oxygens_on_Si": 0.33, "share_of_its_oxygens_on_Hf": 0.33}}, "Si_O_Si_bridges": 44, "oxygens_on_one_Si": 8, "O_O_bonds": 0}, "structure_from_the_learned_potentials": {"cell_angstrom": [10.5, 10.5, 30.0], "elements": "O O Si O O O O O O O Si O O O Si Si O O Si Si O O Si Si O O Si O Si Si O Si Si Si Si Si O Si Si O Si O Si O O O O O Si O O O O O O Si O O O O O O O Si O O Si O O O O O O Hf Hf Hf O O O Hf O O O O O Hf O O O Hf Hf Hf O O O Hf O O O O O Hf O O O O O O O Hf O O O O Hf O Hf O O Hf Hf O O O Hf O O O O O Hf O Hf Hf Hf Hf O Hf O O O Hf O Hf O Ra O O O Ra Ra O O Ra O O O Ta O Ta O Ra Ra", "tags": "1010001011010010111101101000001110001111111110101111000010000010000101112211222121112211111212222121121221212212111112122111222222211112111222211111111111111111111", "positions_angstrom": [[8.164, 8.786, 10.008], [10.096, 2.97, 6.121], [1.419, 9.864, 11.438], [10.276, 7.886, 8.244], [8.275, 9.634, 7.6], [0.673, 5.413, 7.362], [0.173, 4.088, 10.879], [6.567, 9.819, 5.456], [1.072, 6.35, 9.869], [9.001, 2.071, 10.661], [7.968, 6.648, 6.47], [4.429, 2.74, 13.203], [10.433, 0.871, 7.665], [6.603, 4.826, 8.462], [7.12, 8.099, 11.063], [10.237, 1.318, 6.11], [2.353, 5.249, 12.024], [5.026, 0.234, 13.272], [8.044, 1.596, 11.889], [3.715, 5.13, 11.024], [8.426, 7.992, 5.614], [1.439, 0.646, 12.378], [4.941, 1.518, 12.278], [3.906, 7.888, 8.02], [3.982, 6.709, 10.867], [9.047, 0.356, 5.486], [1.273, 0.52, 8.496], [5.052, 3.951, 6.64], [8.095, 9.594, 5.988], [8.754, 8.41, 8.552], [5.288, 4.575, 10.909], [4.106, 8.324, 10.899], [3.24, 2.432, 9.812], [2.573, 0.771, 5.956], [4.541, 2.48, 7.091], [5.128, 10.182, 6.121], [2.835, 8.992, 11.642], [7.994, 2.17, 14.772], [9.256, 9.259, 12.707], [10.395, 6.047, 12.481], [6.628, 5.077, 10.09], [5.646, 8.738, 11.326], [0.833, 5.584, 11.301], [2.986, 4.012, 10.094], [0.128, 8.946, 11.933], [2.347, 10.496, 7.392], [3.852, 1.548, 11.042], [4.578, 6.407, 7.871], [9.336, 3.562, 10.106], [9.424, 2.494, 15.544], [6.861, 6.589, 10.604], [7.999, 4.364, 10.59], [7.896, 7.128, 8.039], [5.435, 1.147, 6.803], [3.135, 2.264, 6.295], [9.962, 4.317, 7.083], [6.452, 1.689, 11.629], [4.354, 2.448, 8.697], [2.32, 7.533, 7.781], [6.473, 6.124, 6.112], [8.878, 5.3, 6.36], [1.109, 0.936, 5.275], [4.037, 8.741, 9.358], [0.96, 6.769, 8.256], [9.624, 3.639, 8.53], [4.681, 8.892, 7.006], [5.628, 5.337, 7.263], [1.844, 1.882, 9.221], [3.78, 10.468, 5.197], [8.061, 8.136, 12.416], [8.395, 2.538, 13.201], [1.137, 10.038, 9.798], [5.917, 5.771, 22.793], [7.172, 2.269, 24.374], [3.236, 5.818, 20.679], [8.196, 2.592, 20.397], [8.64, 5.774, 22.979], [5.918, 2.27, 22.792], [5.88, 0.521, 24.749], [4.56, 6.853, 15.198], [5.878, 7.526, 24.748], [1.215, 9.252, 19.121], [5.064, 5.175, 14.371], [4.811, 1.251, 15.782], [0.625, 4.022, 24.74], [9.756, 7.522, 23.267], [4.076, 9.193, 16.003], [1.613, 4.746, 20.417], [4.358, 4.224, 21.212], [4.769, 3.268, 15.115], [9.478, 3.471, 17.289], [7.174, 9.268, 24.374], [9.78, 3.675, 21.06], [3.392, 2.272, 22.988], [5.92, 9.267, 22.791], [9.754, 4.022, 23.266], [0.626, 0.521, 24.741], [9.886, 0.073, 17.112], [8.642, 9.271, 22.98], [6.751, 6.078, 19.016], [6.82, 9.479, 16.549], [4.504, 7.524, 23.278], [4.858, 3.921, 17.169], [8.321, 7.52, 24.797], [3.066, 4.022, 24.8], [8.097, 7.558, 21.144], [5.878, 4.024, 24.749], [5.876, 6.604, 16.599], [8.319, 4.022, 24.793], [1.917, 9.271, 24.374], [10.01, 2.175, 18.945], [0.624, 7.522, 24.741], [9.132, 7.856, 16.653], [2.76, 3.267, 15.626], [6.796, 6.042, 20.995], [7.114, 4.056, 20.964], [1.027, 2.894, 20.259], [0.668, 5.766, 22.784], [2.35, 2.8, 18.604], [1.918, 5.77, 24.373], [7.173, 5.772, 24.374], [2.334, 7.634, 20.912], [6.975, 0.854, 20.339], [3.958, 10.488, 20.895], [9.755, 0.523, 23.268], [3.39, 9.274, 22.988], [3.065, 0.522, 24.803], [3.39, 5.773, 22.987], [0.664, 2.27, 22.786], [8.321, 0.52, 24.796], [4.506, 0.523, 23.28], [9.372, 0.422, 21.145], [10.242, 0.073, 19.183], [2.231, 9.596, 21.008], [7.795, 9.642, 20.986], [4.506, 4.024, 23.277], [5.011, 7.139, 21.032], [6.619, 4.926, 17.454], [6.888, 3.226, 15.298], [0.667, 9.267, 22.786], [8.638, 2.271, 22.98], [1.919, 2.271, 24.372], [3.064, 7.522, 24.802], [2.703, 4.568, 17.317], [1.311, 0.876, 20.444], [2.299, 0.736, 16.473], [8.473, 5.072, 16.692], [8.685, 9.298, 19.265], [2.926, 6.187, 16.121], [10.296, 6.845, 18.926], [5.009, 8.282, 18.495], [5.711, 8.291, 14.25], [8.553, 0.124, 12.24], [8.328, 5.922, 14.039], [7.734, 3.287, 18.46], [3.517, 5.823, 18.728], [0.608, 4.566, 17.456], [5.529, 10.032, 15.047], [9.439, 9.221, 14.327], [8.688, 9.496, 16.103], [7.538, 0.625, 14.907], [1.2, 2.935, 13.25], [4.766, 2.228, 19.66]]}, "structure_after_r2SCAN": {"cell_angstrom": [10.5, 10.5, 30.0], "elements": "O O Si O O O O O O O Si O O O Si Si O O Si Si O O Si Si O O Si O Si Si O Si Si Si Si Si O Si Si O Si O Si O O O O O Si O O O O O O Si O O O O O O O Si O O Si O O O O O O Hf Hf Hf O O O Hf O O O O O Hf O O O Hf Hf Hf O O O Hf O O O O O Hf O O O O O O O Hf O O O O Hf O Hf O O Hf Hf O O O Hf O O O O O Hf O Hf Hf Hf Hf O Hf O O O Hf O Hf O Ra O O O Ra Ra O O Ra O O O Ta O Ta O Ra Ra", "tags": "1010001011010010111101101000001110001111111110101111000010000010000101112211222121112211111212222121121221212212111112122111222222211112111222211111111111111111111", "positions_angstrom": [[8.175, 8.786, 10.0], [10.096, 2.97, 6.121], [1.464, 9.798, 11.382], [10.276, 7.886, 8.244], [8.275, 9.634, 7.6], [0.673, 5.413, 7.362], [0.198, 4.098, 10.862], [6.567, 9.819, 5.456], [1.09, 6.34, 9.852], [9.056, 2.047, 10.589], [7.968, 6.648, 6.47], [4.412, 2.497, 13.008], [10.433, 0.871, 7.665], [6.603, 4.826, 8.462], [7.162, 8.075, 11.064], [10.237, 1.318, 6.11], [2.326, 5.305, 12.035], [5.135, 0.024, 13.087], [8.067, 1.562, 11.784], [3.771, 5.046, 11.19], [8.426, 7.992, 5.614], [1.48, 0.595, 12.287], [4.992, 1.296, 12.107], [3.906, 7.888, 8.02], [4.063, 6.628, 10.936], [9.047, 0.356, 5.486], [1.273, 0.52, 8.496], [5.052, 3.951, 6.64], [8.095, 9.594, 5.988], [8.754, 8.41, 8.552], [5.35, 4.539, 10.917], [4.142, 8.246, 10.912], [3.29, 2.283, 9.853], [2.573, 0.771, 5.956], [4.541, 2.48, 7.091], [5.128, 10.182, 6.121], [2.85, 8.896, 11.636], [7.988, 2.157, 14.668], [9.316, 9.253, 12.614], [10.351, 6.07, 12.442], [6.662, 5.057, 10.093], [5.684, 8.692, 11.271], [0.829, 5.607, 11.302], [3.076, 3.75, 10.476], [0.165, 8.882, 11.834], [2.347, 10.496, 7.392], [3.933, 1.188, 10.865], [4.578, 6.407, 7.871], [9.37, 3.56, 10.106], [9.426, 2.434, 15.417], [6.936, 6.557, 10.623], [8.022, 4.328, 10.579], [7.896, 7.128, 8.039], [5.435, 1.147, 6.803], [3.135, 2.264, 6.295], [9.962, 4.317, 7.083], [6.485, 1.585, 11.467], [4.354, 2.448, 8.697], [2.32, 7.533, 7.781], [6.473, 6.124, 6.112], [8.878, 5.3, 6.36], [1.109, 0.936, 5.275], [4.043, 8.68, 9.378], [0.96, 6.769, 8.256], [9.624, 3.639, 8.53], [4.681, 8.892, 7.006], [5.628, 5.337, 7.263], [1.866, 1.869, 9.212], [3.78, 10.468, 5.197], [8.107, 8.138, 12.405], [8.341, 2.534, 13.093], [1.181, 9.988, 9.747], [6.201, 5.809, 22.614], [7.456, 2.307, 24.195], [3.224, 5.824, 20.647], [8.43, 2.482, 20.249], [8.924, 5.812, 22.8], [6.202, 2.308, 22.613], [6.164, 0.559, 24.57], [4.522, 6.637, 14.878], [6.162, 7.564, 24.57], [1.632, 9.48, 18.696], [4.734, 4.962, 13.921], [4.787, 1.079, 15.51], [0.909, 4.06, 24.562], [10.041, 7.56, 23.088], [4.072, 9.005, 15.759], [2.339, 4.104, 21.049], [4.916, 4.541, 20.949], [4.68, 3.068, 14.911], [9.551, 3.36, 17.187], [7.458, 9.306, 24.195], [10.062, 3.666, 20.877], [3.677, 2.31, 22.809], [6.205, 9.305, 22.612], [10.039, 4.06, 23.087], [0.91, 0.559, 24.562], [9.878, 0.031, 17.031], [8.926, 9.309, 22.801], [6.331, 5.791, 18.676], [6.819, 9.362, 16.374], [4.788, 7.562, 23.1], [4.824, 3.748, 16.973], [8.606, 7.558, 24.618], [3.351, 4.06, 24.622], [7.598, 7.564, 20.8], [6.163, 4.062, 24.57], [6.009, 6.237, 16.064], [8.604, 4.06, 24.614], [2.201, 9.309, 24.195], [10.107, 2.09, 18.843], [0.909, 7.56, 24.562], [9.14, 7.852, 16.371], [2.728, 3.099, 15.454], [6.552, 5.795, 20.644], [7.477, 4.048, 20.801], [1.249, 2.748, 20.266], [0.952, 5.804, 22.606], [2.413, 2.697, 18.509], [2.202, 5.808, 24.194], [7.458, 5.81, 24.195], [2.078, 7.54, 20.607], [7.141, 0.758, 20.066], [4.196, 10.319, 20.45], [10.04, 0.561, 23.089], [3.674, 9.312, 22.809], [3.35, 0.56, 24.624], [3.675, 5.811, 22.808], [0.949, 2.308, 22.607], [8.606, 0.558, 24.617], [4.79, 0.561, 23.101], [9.475, 0.551, 21.006], [10.458, 0.052, 19.065], [2.473, 9.512, 20.687], [7.928, 9.583, 20.82], [4.791, 4.062, 23.098], [4.823, 7.198, 20.943], [6.659, 4.66, 17.125], [6.857, 3.217, 15.201], [0.951, 9.305, 22.607], [8.922, 2.309, 22.801], [2.203, 2.309, 24.194], [3.349, 7.56, 24.623], [2.722, 4.362, 17.173], [1.429, 0.741, 20.512], [2.286, 0.456, 16.274], [8.595, 4.964, 16.584], [9.192, 9.086, 19.334], [3.018, 6.074, 16.038], [10.646, 6.907, 18.411], [4.955, 8.023, 18.179], [5.72, 8.103, 14.038], [8.612, 0.106, 12.124], [8.227, 5.896, 13.962], [7.794, 3.125, 18.291], [3.154, 5.653, 18.69], [0.685, 4.444, 17.379], [5.535, 9.841, 14.873], [9.565, 9.347, 14.214], [8.706, 9.534, 15.934], [7.547, 0.607, 14.808], [1.214, 2.898, 13.169], [4.921, 2.276, 19.533]]}, "run_times": ["melt and quench of 2 cells with the learned potential PET-MAD, 64 runs (163 atoms): 2,093 to 5,482 s each on 4 vCPUs (AMD EPYC, Intel Xeon).", "r²SCAN relaxation, 128 runs (163 atoms): 359 to 2,235 s each on 16 vCPUs (AMD EPYC, Intel Xeon).", "HSE06 single point, 4 runs (163 atoms): 521 to 1,198 s each on 16 vCPUs (AMD EPYC, Intel Xeon)."]}